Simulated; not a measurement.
{"formula": "La2RhZn5", "space_group": "Cmcm", "property": "optical response and colour of a metal", "method": {"name": "r²SCAN", "program": "dft", "known_error": "In our tests on 21 metals, its reflectance near 633 nm missed the measured one by 4 percentage points in the median, but by 19 to 28 in copper, TiN and AuAl₂, and in an earlier test by 38 in VN."}, "notes": ["The spectrum is that of independent particles, without local fields or spin–orbit coupling. The free electrons' damping isn't calculated, but taken as 0.1 eV. The transitions between bands are smeared by 0.1 eV, and their lifetimes, which would smooth peaks and dips, are left out.", "A reflectance is a flat surface's at normal incidence, and the colour is that of its mirror reflection in daylight. They and ε are means over polarisations. The film is free-standing and has that mean ε, and the sunlight is AM1.5G. The sphere is far smaller than the wavelength, and a value for a range is a mean over photon energy.", "r²SCAN misplaces the f levels of La, so the transitions from or to them are unreliable.", "The lowest plasmon is taken as the first energy at which ε₁ rises through zero with an ε₂ under 2, or under 5 if that zero is sharp. The strongest peak of energy loss can lie far higher. Over 8 eV ε₁ often grazes zero, so the plasmon can be many eV wide, and another zero could have counted. Its energy hasn't been tested against measurement."], "values": {"unscreened_plasma_energy_of_free_electrons_eV": 3.1, "least_unscreened_plasma_energy_over_polarisations_eV": 2.34, "polarisation_of_plasmon_and_onset": "along a", "lowest_plasmon_eV": 12.49, "interband_onset_eV": null, "reflectance_percent": {"450 nm": 56, "550 nm": 59, "633 nm": 64, "650 nm": 65}, "permittivity_at_633_nm": {"ε1": -9.5, "ε2": 17}, "interband_ε2": {"0.5 eV": 111, "0.75 eV": 74, "1 eV": 59, "1.25 eV": 40, "1.5 eV": 26, "2 eV": 17, "3 eV": 12, "5 eV": 6.9}, "plasmonic_quality_−ε1/ε2_at_633_nm": 0.54, "colour_CIELAB": {"L*": 82, "a*": 2, "b*": 4, "C*": 4}, "sunlight_absorbed_by_an_opaque_piece_percent": 33, "daylight_through_a_10_nm_film_percent": 27, "width_of_hyperbolic_range_eV": 0.0, "absorption_of_a_small_sphere_in_water_um2_per_um3": {"400 to 700 nm": 18, "700 to 1350 nm": 3.9}, "mean_interband_ε2_from_800_to_2500_nm": 58}, "structure": {"cell": {"a": 4.326, "b": 16.317, "c": 9.08}, "sites": [["La", "4a", 0, 0, 0], ["La", "4c", 0, 0.1885, 0.25], ["Rh", "4c", 0, 0.5587, 0.25], ["Zn", "4c", 0, 0.4025, 0.25], ["Zn", "8f", 0, 0.1891, 0.6123], ["Zn", "8f", 0, 0.3478, 0.5137]], "relaxed_in": "r²SCAN", "starting_structure": "a calculated one from the Alexandria database"}, "ground_state": {"method": "r²SCAN", "program": "dft", "energy_above_hull_meV_per_atom": 67, "magnetic_order": "none"}, "notes_on_the_results": {"notes": ["The free electrons' plasma energy is 3.10 eV (3.6 along a, 2.3 along b and 3.2 along c). The plasmon is given for light polarised along a, where the crystal conducts best. With the transitions between bands, the lowest plasmon lies at 12.49 eV, where that polarisation's ε₁ rises through zero and ε₂, with the free electrons' part, is 0.67.", "For light polarised along a, the ε₂ of the transitions between bands is already over 1 at 0.3 eV, the lowest energy that is looked at, so no onset is given. A clear window, in which it stays under 1 just above the plasmon, is looked for only where the plasmon lies under 5 eV.", "At 633 nm, depending on the polarisation, it reflects 59% along a, 68% along b and 64% along c, a contrast of 9 points.", "The absorption of a small sphere of it in water has no strong, clear peak between 0.5 and 5 eV, but rises to 77 μm² per μm³ by 5 eV. The sphere's plasmon needs ε₁ near −3.5 and a small ε₂.", "From 0.3 eV, the lowest energy that is looked at, to 0.56 eV, ε₁ is negative for one polarisation and positive for another. But to count as hyperbolic it has to be larger in size than ε₂ in both, and no such range is 0.05 eV wide. Within that stretch it comes nearest at 0.30 eV, where ε is −106 + 194i along a, 37 + 201i along b and −65 + 213i along c."]}, "run_times": {"this_property": ["r²SCAN single point with independent-particle optics (16 atoms, 240 k-points, 120-point k-mesh for the optics, 251 bands, k·p interpolation between the k-points): 88 s on 16 vCPUs (Intel Xeon)."]}}